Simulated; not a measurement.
{"formula": "ZnSeO4·H2O", "space_group": "C2/c", "property": "orbital make-up of the electronic states", "method": {"name": "r²SCAN, with Löwdin's projections of the states", "program": "our DFT code", "known_error": "In our tests on 61 crystals, our DFT code and VASP agreed within 0.05 eV on a centre and 1 point on a share nine times in ten, but another choice of orbitals often changes a share by 10 to 60% of itself, and typically moves a centre by 0.1 eV, or by 0.3 for an early metal's d and 0.7 for a metal's p."}, "notes": ["Our DFT code projects the states on free atoms' orbitals, made orthogonal by Löwdin's method, and our own script averages over energy, so counts and shares are approximate.", "A shell's centre is the mean energy of the middle 80% of its filled states, over all its element's atoms, and its marks are the means around their 10% and 90% points. Its count includes its share of the bonds, so a formally empty shell has one too.", "What a shell has below the lowest energy that is counted, as in the 2s bands of N, O and F, is left out, so its count can be short.", "In our tests against measurement (in arXiv:1505.05245 and arXiv:2007.11150), r²SCAN put the d states of Zn and Cd 1.6 to 3.2 eV too high.", "Energies are from the valence-band top, and states are counted down to −12 eV, or −17 for Zn 3d. A shell may have gaps between its marks, so its centre is a mean and needn't be a level. Weight in a distant band can pull a mark far out, and the centre too.", "The shares of the highest filled and the lowest empty state are means over any states that are degenerate with them. Those within 0.3 eV can differ, since a flatter band nearby can outweigh that state.", "These states are calculated without spin–orbit coupling, which would split Se 4p.", "The remaining notes are on the crystal's structure and ground state.", "The gap in r²SCAN is typically 20 to 30% too narrow, by our tests."], "caution": "Some of these results are doubtful; see the notes after them.", "structure": {"cell": {"a": 6.997, "b": 8.063, "c": 7.62, "beta": 116.27}, "sites": [["Zn", "4c", 0.25, 0.25, 0], ["H", "8f", 0.081, 0.0485, 0.7025], ["Se", "4e", 0, 0.4149, 0.25], ["O", "4e", 0, 0.8788, 0.25], ["O", "8f", 0.0124, 0.3002, 0.078], ["O", "8f", 0.2158, 0.467, 0.8456]], "relaxed_in": "r²SCAN", "starting_structure": "a calculated one from the Materials Project"}, "values": {"filled_shells": {"Zn 3d": {"electrons_per_atom": 10.0, "centre_eV": -3.77, "lower_mark_eV": -5.1, "upper_mark_eV": -1.8}, "H 1s": {"electrons_per_atom": 0.4, "centre_eV": -7.22, "lower_mark_eV": -8.1, "upper_mark_eV": -4.1}, "Se 4p": {"electrons_per_atom": 1.4, "centre_eV": -5.5, "lower_mark_eV": -6.5, "upper_mark_eV": -2.7}, "O 2p": {"electrons_per_atom": 5.0, "centre_eV": -2.86, "lower_mark_eV": -6.9, "upper_mark_eV": -0.5}}, "shares_within_0.3_eV_of_the_valence_band_top_percent": {"O 2p": 84, "Zn 3d": 14, "the rest": 2}, "shares_within_0.3_eV_of_the_conduction_band_bottom_percent": {"O 2p": 25, "H 1s": 7, "the rest": 67}, "shares_of_the_highest_filled_state_percent": {"O 2p": 81, "Zn 3d": 17, "the rest": 1}, "shares_of_the_lowest_empty_state_percent": {"O 2p": 22, "H 1s": 8, "the rest": 69}}, "ground_state": {"method": "r²SCAN", "program": "our DFT code", "energy_above_hull_meV_per_atom": 0, "magnetic_order": "none"}, "notes_on_the_results": {"notes": ["The rest of the states lies in shells that aren't named, such as most elements' outer s, or in no orbital, as between the atoms. At the conduction-band bottom it is so large that the named shells are a poor description. Most metals' empty p shells aren't projected on, so their neighbours' counts and shares take in part of that weight."]}, "run_times": {"this_property": ["Our DFT code, r²SCAN single point with density of states (18 atoms, 100 k-points, 968-point k-mesh for the density of states): 21 s on 16 vCPUs (AMD EPYC)."]}}